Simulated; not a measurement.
{"property": "how strain changes a hop's barrier", "host": "bixbyite Sc2O3", "formula": "Sc2O3", "defect": "In on a site of Sc paired with a vacancy of Sc", "symbol": "In_Sc–v_Sc", "method": "Plane-wave PAW DFT, in a supercell of 160 sites with one k-point away from Γ, Gaussian smearing of 0.01 eV and no symmetry, at 0 K and without vibrations, dispersion or spin–orbit coupling. The starts are the lowest form and the highest saddle of the lowest path for long-range travel that a search with elastic bands had found in r²SCAN, without strain and with an older build. That path keeps the vacancy within 4.8 Å of the guest. r²SCAN relaxed the atoms to 0.005 eV/Å without strain, and to 0.01 at each strain of the series. The saddle, to twice those forces, came from a minimum-mode search that tested its curvature and order once but not its ends, and was mostly followed by relaxations across that mode and our own Newton steps along it. HSE06 and PBEsol each moved the atoms again, without strain. Each method has its own lattice and elastic constants, and its cutoff's middle is 570 eV in r²SCAN, 510 eV in HSE06 and 510 eV in PBEsol. Each relaxed cell was searched for lower electronic states. A strained one starts from the unstrained structure and magnetic order, so another form may come lower under strain. Dipoles come from the stress less the perfect supercell's, averaged over the defect's own symmetry. Charged formation energies have Kumagai and Oba's correction, with r²SCAN's static permittivity and its slope in the strain. Their dipoles take the band edge's own slope, in place of the program's estimated offset. A barrier is a plain difference of energies.", "known_error": "This kind missed its check against measurements. The main methods missed five measured migration volumes, all small, by 93% of their mean size on average. Only one was in a host with a gap, germanium, where r²SCAN has the right sign but over twice the size. No saddle's anisotropy was checked. A migration volume can depend on the supercell's size, mostly in oxides and Ge. In r²SCAN a larger supercell changed 13 of 77 migration volumes by over 10% and 0.5 Å³, with a median of 19% among those. Ten of them were among the 32 in oxides, and two among the five in Ge.", "definitions": "Strain and stress are positive in tension. The conventional cell's a lies along x and its b in the plane of x and y, and tensors are listed as xx, yy, zz, yz, xz and xy. The elastic dipole is minus the formation energy's slope in the strain, with the atoms' chemical potentials fixed. The relaxation volume is that energy's slope in the pressure, where 1 Å³ is 6.24 meV/GPa. It's the crystal's change of volume at a fixed number of sites. An atom's listed neighbours are only its nearest, and may leave out bonds that are over about a tenth longer. So these volumes and the series leave out the new site that a vacancy's atom may take elsewhere, which its formation volume and enthalpy would include. A charged defect's values depend on where its electrons go, and have the Fermi level tied to the valence band's top unless they name the conduction band. Where a strain splits either edge, dipoles and slopes take its mean. The barrier is the saddle's energy over the lowest form's, which needn't lie beside it, and leaves out the defect's formation. The migration dipole is the saddle's less the mean over the lowest form's orientations, and a positive migration volume means that pressure raises the barrier. Under biaxial strain the crystal is a film on the named plane with a free face, and under uniaxial stress a bar along the named direction with free sides, both by linear elasticity. Slopes are for the printed orientation under each equivalent plane or direction. The series takes at each sign the one that lowers the energy most, as if the defect could turn, and does so for the form and the saddle separately, so it gives the easiest copy of this hop, which needn't be enough for long-range travel. The barrier's slopes hold only while a strain splits the lowest form's orientations by less than kT.", "notes": ["Another saddle on the path lay within 0.15 eV of this one, and could become the highest under strain.", "This charge needn't be the stable one at a given Fermi level."], "host_crystal": {"space_group": "Ia-3", "a_b_c_Å": {"r²SCAN": [9.834, 9.834, 9.834], "HSE06": [9.825, 9.825, 9.825], "PBEsol": [9.788, 9.788, 9.788]}, "volume_per_atom_Å3": {"r²SCAN": 11.89, "HSE06": 11.85, "PBEsol": 11.72}, "bulk_modulus_GPa": {"r²SCAN": 182, "HSE06": 182, "PBEsol": 179}, "elastic_constants_in_r²SCAN_GPa": {"C11": 288, "C12": 129, "C44": 93}, "band_gap_eV": {"r²SCAN": 4.44, "HSE06": 5.71, "PBEsol": 3.86}, "gap_under_pressure_meV_per_GPa": {"r²SCAN": 8.3, "HSE06": 8.1, "PBEsol": 6.1}}, "lowest_form": {"charge": -3, "net_spin_μB": 0, "structure_in_r²SCAN": {"point_group_within_0.1_Å": "1", "in_words": "One In has 6 O at 2.07 to 2.29 Å, and lies on a site of Sc, which in the perfect crystal has 6 neighbours at a mean 2.12 Å. A site of Sc, which in the perfect crystal has 6 neighbours at a mean 2.12 Å, is empty, with 6 O at 2.37 to 2.42 Å from its middle. The host's other largest moves are O by 0.32 Å.", "nearest_atoms_Å": ["In 1.20 0.02 -1.04", "O -0.12 -1.47 -0.49", "O 0.18 1.62 -0.07", "O 0.15 0.93 -2.67", "O 2.35 -0.96 -2.59", "O 2.88 1.29 -0.32", "O 2.51 -1.44 0.15", "O -2.61 -1.59 2.16", "O -2.32 1.39 2.61", "O 0.37 -1.15 2.46", "O -2.78 1.11 -0.37"]}, "Bader_charges_and_volumes_in_r²SCAN": "In +1.96 e and 12.0 Å³; the perfect host's O -1.40 e and 14.1 Å³; the perfect host's Sc +2.10 e and 8.6 Å³", "elastic_dipole_eV": {"r²SCAN": [14.2, 15.5, 14.5, 2.3, 3.2, 2.4], "HSE06": [15.0, 16.4, 15.4, 2.2, 3.2, 2.4], "PBEsol": [14.2, 15.6, 14.5, 2.0, 3.1, 2.3]}, "relaxation_volume_Å3": {"r²SCAN": 12.9, "HSE06": 13.7, "PBEsol": 13.2}, "relaxation_volume_with_the_Fermi_level_at_the_conduction_band_Å3": {"r²SCAN": 9.0, "HSE06": 9.8, "PBEsol": 10.3}}, "saddle": {"charge": -3, "net_spin_μB": 0, "structure_in_r²SCAN": {"point_group_within_0.1_Å": "1", "in_words": "One In has 6 O at 2.04 to 2.23 Å, and lies on a site of Sc, which in the perfect crystal has 6 neighbours at a mean 2.12 Å. One Sc lies between the sites, with 3 O at 1.85 to 2.08 Å. A site of Sc, which in the perfect crystal has 6 neighbours at a mean 2.12 Å, is empty, with 6 O at 2.17 to 2.41 Å from its middle. A site of Sc, which in the perfect crystal has 6 neighbours at a mean 2.12 Å, is empty, with 6 O at 2.12 to 2.34 Å from its middle. The host's other largest moves are O by 0.30 Å.", "nearest_atoms_Å": ["In -0.80 -1.24 -1.93", "Sc 0.05 0.72 1.08", "O -0.04 0.20 -0.70", "O -1.70 0.07 1.74", "O 0.53 2.38 2.23", "O 0.34 -2.76 -0.98", "O -1.86 -2.48 -3.33", "O 2.55 -0.02 1.84", "O 0.57 -0.19 -3.26", "O 0.67 2.75 -0.54", "O -2.30 -2.12 -0.55", "O -2.17 0.24 -2.88", "O 0.39 -2.07 1.90", "O -2.33 2.87 1.86", "O -2.25 2.50 -1.08", "O 2.88 0.40 -1.02", "O 3.33 -2.57 -0.63"]}, "Bader_charges_and_volumes_in_r²SCAN": "In +1.97 e and 11.7 Å³; Sc +2.05 e and 10.1 Å³", "elastic_dipole_eV": {"r²SCAN": [10.6, 13.8, 18.5, 2.6, -0.3, 5.4], "HSE06": [11.6, 14.7, 19.7, 2.4, -0.5, 5.5], "PBEsol": [11.1, 14.1, 18.3, 2.5, -0.4, 5.2]}, "relaxation_volume_Å3": {"r²SCAN": 12.6, "HSE06": 13.4, "PBEsol": 13.0}, "relaxation_volume_with_the_Fermi_level_at_the_conduction_band_Å3": {"r²SCAN": 8.6, "HSE06": 9.5, "PBEsol": 10.0}}, "hop": {"largest_moves_between_its_ends": "Sc by (1.2, -1.5, 0.7) Å", "barrier_eV": {"r²SCAN": 2.43, "HSE06": 2.5, "PBEsol": 2.33}, "migration_dipole_eV": {"r²SCAN": [-4.1, -0.8, 3.9, 2.6, -0.3, 5.4], "HSE06": [-3.9, -0.9, 4.1, 2.4, -0.5, 5.5], "PBEsol": [-3.6, -0.6, 3.6, 2.5, -0.4, 5.2]}, "migration_volume_Å3": {"r²SCAN": -0.3, "HSE06": -0.2, "PBEsol": -0.2}, "slopes_of_the_barrier": {"meV_per_%_of_biaxial_strain": {"(0 0 1)": {"r²SCAN": 84, "HSE06": 84, "PBEsol": 75}, "(0 1 0)": {"r²SCAN": -5, "HSE06": -10, "PBEsol": -5}, "(1 0 0)": {"r²SCAN": -67, "HSE06": -67, "PBEsol": -64}}, "meV_per_%_of_strain_under_uniaxial_stress": {"[1 1 0]": {"r²SCAN": -35, "HSE06": -37, "PBEsol": -36}, "[1 -1 0]": {"r²SCAN": 99, "HSE06": 101, "PBEsol": 93}, "[1 0 -1]": {"r²SCAN": -6, "HSE06": -10, "PBEsol": -7}, "[1 0 1]": {"r²SCAN": 2, "HSE06": 2, "PBEsol": 3}, "[0 1 -1]": {"r²SCAN": 7, "HSE06": 4, "PBEsol": 7}, "[0 1 1]": {"r²SCAN": -58, "HSE06": -55, "PBEsol": -55}}}, "classical_rates_with_an_assumed_prefactor_of_1e13_per_s": {"at_400_°C": {"log10_of_hops_per_s": {"r²SCAN": -5.2, "HSE06": -5.7, "PBEsol": -4.4}, "factor_at_1_GPa_of_pressure": {"r²SCAN": 1.0, "HSE06": 1.0, "PBEsol": 1.0}, "range_of_the_methods_in_decades": 1.3}}}, "agreement_of_the_methods": "Each of the defect's volumes and slopes has 3 methods. Of the 11 that aren't close to zero, they agree on every sign, and their range is a median 8% of the largest size.", "series_in_r²SCAN": {"hydrostatic_pressure": {"volume_change_%": [-1.5, 0.0, 1.5], "pressure_GPa": [2.83, 0.0, -2.64], "lowest_form": {"mean_distance_from_In_to_its_6_nearest_O_Å": [2.162, 2.172, 2.182], "mean_distance_from_an_empty_site_of_Sc_to_its_neighbours_Å": [2.366, 2.395, 2.423]}, "saddle": {"mean_distance_from_In_to_its_6_nearest_O_Å": [2.148, 2.159, 2.17], "mean_distance_from_an_empty_site_of_Sc_to_its_neighbours_less_any_that_has_left_its_site_Å": [2.25, 2.269, 2.289]}, "barrier_eV": [2.426, 2.434, 2.436]}, "biaxial_strain_on_(0 0 1)_unless_another_is_named": {"strain_%": [-2.0, -1.0, 0.0, 1.0, 2.0], "stress_GPa": [-6.42, -3.11, 0.0, 2.92, 5.64], "volume_change_per_unit_strain": 1.1, "lowest_form": {"plane": ["(0 1 0)", "(0 1 0)", null, "(1 0 0)", "(1 0 0)"], "mean_distance_from_In_to_its_6_nearest_O_Å": [2.162, 2.167, 2.172, 2.182, 2.193], "mean_distance_from_an_empty_site_of_Sc_to_its_neighbours_Å": [2.356, 2.375, 2.395, 2.416, 2.438]}, "saddle": {"plane": ["(0 0 1)", "(0 0 1)", null, "(1 0 0)", "(1 0 0)"], "mean_distance_from_In_to_its_6_nearest_O_Å": [2.145, 2.151, 2.159, 2.169, 2.182], "mean_distance_from_an_empty_site_of_Sc_to_its_neighbours_less_any_that_has_left_its_site_Å": [2.239, 2.253, 2.269, 2.282, 2.297]}, "barrier_eV": [2.267, 2.356, 2.434, 2.364, 2.258]}, "uniaxial_stress_along_[1 1 0]_unless_another_is_named": {"strain_%": [-1.0, 0.0, 1.0], "stress_GPa": [-2.34, 0.0, 2.25], "volume_change_per_unit_strain": 0.42, "lowest_form": {"direction": ["[1 0 -1]", null, "[1 0 1]"], "mean_distance_from_In_to_its_6_nearest_O_Å": [2.172, 2.172, 2.176], "mean_distance_from_an_empty_site_of_Sc_to_its_neighbours_Å": [2.389, 2.395, 2.404]}, "saddle": {"direction": ["[1 -1 0]", null, "[0 1 1]"], "mean_distance_from_In_to_its_6_nearest_O_Å": [2.156, 2.159, 2.162], "mean_distance_from_an_empty_site_of_Sc_to_its_neighbours_less_any_that_has_left_its_site_Å": [2.264, 2.269, 2.272]}, "barrier_eV": [2.382, 2.434, 2.407]}}, "run_times": ["r²SCAN relaxation and search for lower states of the perfect supercell, in the DFT code (160 atoms): 311 s on 8 vCPUs (AMD EPYC).", "r²SCAN relaxation and search for lower states, in the DFT code (159 atoms): 422 s on 8 vCPUs (AMD EPYC 9755).", "r²SCAN relaxations and searches for lower states under strain of the perfect supercell, in the DFT code, 8 runs (160 atoms): 551 to 1,122 s each on 8 vCPUs (AMD EPYC).", "r²SCAN relaxations and searches for lower states under strain, in the DFT code (159 atoms): 2,975 s on 8 vCPUs (AMD EPYC 9755).", "r²SCAN saddle search and search for lower states, in the DFT code (159 atoms): 1,613 s on 8 vCPUs (AMD EPYC 9755).", "r²SCAN saddle searches and searches for lower states under strain, in the DFT code (159 atoms): 4,619 s on 8 vCPUs (AMD EPYC 9755).", "HSE06 relaxation and search for lower states of the perfect supercell, in the DFT code (160 atoms): 33 s on one H200.", "HSE06 relaxation and search for lower states, in the DFT code (159 atoms): 36 s on one H100.", "HSE06 saddle search and search for lower states, in the DFT code (159 atoms): 43 s on one H100.", "PBEsol relaxation and search for lower states of the perfect supercell, in the DFT code (160 atoms): 114 s on 8 vCPUs (AMD EPYC).", "PBEsol relaxation and search for lower states, in the DFT code (159 atoms): 184 s on 8 vCPUs (AMD EPYC 9755).", "PBEsol saddle search and search for lower states, in the DFT code (159 atoms): 211 s on 8 vCPUs (AMD EPYC 9755)."]}